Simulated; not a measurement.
{"formula": "SrMoF5", "space_group": "C2/c", "property": "band gap", "method": {"name": "HSE06, without phonons or spin–orbit coupling", "program": "dft", "known_error": "In our one test on a magnet of a 4d or 5d metal HSE06's gap was about 2 eV wider than the measured one, and in 44 magnetic insulators of 3d metals it missed by 0.7 eV on average."}, "notes": ["Excitations within a partly filled d shell can absorb light far below this gap.", "An atomic sphere holds only a third to three quarters of a 4d or 5d ion's spin.", "Coordinates of k are in the reciprocal axes of the conventional cell.", "The remaining notes are on the crystal's structure and ground state.", "The gap in r²SCAN+U may be too narrow, but a U on Mo or W can also open a gap in a crystal that is really a metal.", "r²SCAN+U can choose the wrong magnetic order, or give one to a crystal that really has none."], "caution": "The crystal's structure or ground state is in some doubt; see the notes after the results.", "values": {"band_gap_eV": 3.88, "gap_type": "direct", "valence_top_at": "zone-boundary point k = (1, 0, 0)", "conduction_bottom_at": "zone-boundary point k = (1, 0, 0)", "least_direct_gap_eV": 3.88, "sizes_of_the_largest_moments_within_atomic_spheres_μB": {"Mo": 1.7}}, "structure": {"cell": {"a": 9.641, "b": 6.959, "c": 8.064, "beta": 114.65}, "sites": [["Sr", "4e", 0, 0.4585, 0.25], ["Mo", "4a", 0, 0, 0], ["F", "4e", 0, 0.0852, 0.25], ["F", "8f", 0.0093, 0.2951, 0.9726], ["F", "8f", 0.231, 0.0209, 0.6187]], "relaxed_in": "r²SCAN+U (U = 2.7 eV on Mo)", "starting_structure": "a guess, made by putting other elements into a known structure and scaling its cell"}, "ground_state": {"method": "r²SCAN+U", "program": "dft", "energy_above_hull_meV_per_atom": 25, "band_gap_eV": 4.09, "magnetic_order": "antiferromagnetic"}, "notes_on_the_results": {"notes": ["The valence bands are as high at the zone-boundary point k = (1, 0, −0.5), to within 0.01 eV.", "The remaining notes are on the crystal's structure and ground state.", "In rougher runs, whose k-points may differ, another magnetic order has nearly the lowest one's energy, and a gap in r²SCAN+U that is about 0.5 eV narrower."]}, "run_times": {"this_property": ["HSE06 single point with band energies (14 atoms, 30 k-points, bands at 4 k-points, spin-polarised): 40 s on 16 vCPUs (AMD EPYC).", "PBEsol+U single point (14 atoms, 15 k-points, spin-polarised): 10 s on 4 vCPUs (AMD EPYC).", "HSE06 single point (14 atoms, 30 k-points, spin-polarised): 2.8 min on 16 vCPUs (AMD EPYC).", "Together these used 55 vCPU-minutes."]}}